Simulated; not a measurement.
{"formula": "CeAg2In", "space_group": "Fm-3m", "property": "optical response and colour of a metal", "method": {"name": "r²SCAN", "program": "dft", "known_error": "In our tests on 21 metals, its reflectance near 633 nm missed the measured one by 4 percentage points in the median, but by 19 to 28 in copper, TiN and AuAl₂, and in an earlier test by 38 in VN."}, "notes": ["The spectrum is that of independent particles, without local fields or spin–orbit coupling. The free electrons' damping isn't calculated, but taken as 0.1 eV. The transitions between bands are smeared by 0.1 eV, and their lifetimes, which would smooth peaks and dips, are left out.", "A reflectance is a flat surface's at normal incidence, and the colour is that of its mirror reflection in daylight. They and ε are means over polarisations. The film is free-standing and has that mean ε, and the sunlight is AM1.5G. The sphere is far smaller than the wavelength, and a value for a range is a mean over photon energy. The dip is the lowest clear local minimum from 390 to 750 nm, and its place is only rough.", "r²SCAN puts the filled d bands of Ag too high, so any transitions from them begin too low, in a true metal by some tenths of an eV. These are the figures of the magnetic order that is given, and can change much with that order. The plasma energy and colour can be far off if the moments are false. Correlation, which makes the electrons of a narrow f band heavier, is left out, so the real plasma energies are probably lower. r²SCAN misplaces the f levels of Ce, so the transitions from or to them are unreliable.", "The lowest plasmon is taken as the first energy at which ε₁ rises through zero with an ε₂ under 2, or under 5 if that zero is sharp. The strongest peak of energy loss can lie far higher. Over 8 eV ε₁ often grazes zero, so the plasmon can be many eV wide, and another zero could have counted. Its energy hasn't been tested against measurement.", "The remaining notes are on the crystal's structure and ground state.", "r²SCAN leaves the 4f electron of trivalent Ce at the Fermi level, which can make an insulator a metal. A partly filled 4f shell has several states in r²SCAN, and a calculation can end in one that is up to 0.1 eV per atom above the lowest.", "r²SCAN can give a metal moments that are too large, or that the real one lacks, and can choose the wrong order."], "caution": "The crystal's structure or ground state is in some doubt; see the notes after the results.", "values": {"unscreened_plasma_energy_of_free_electrons_eV": 3.67, "lowest_plasmon_eV": 11.5, "interband_onset_eV": null, "reflectance_percent": {"450 nm": 40, "550 nm": 43, "633 nm": 56, "650 nm": 59}, "permittivity_at_633_nm": {"ε1": -5.3, "ε2": 11}, "dip_in_reflectance": {"wavelength_nm": 460, "reflectance_percent": 40}, "interband_ε2": {"0.5 eV": 49, "0.75 eV": 48, "1 eV": 36, "1.25 eV": 19, "1.5 eV": 23, "2 eV": 10, "3 eV": 12, "5 eV": 7.6}, "plasmonic_quality_−ε1/ε2_at_633_nm": 0.46, "colour_CIELAB": {"L*": 73, "a*": 6, "b*": 5, "C*": 7}, "sunlight_absorbed_by_an_opaque_piece_percent": 44, "daylight_through_a_10_nm_film_percent": 38, "absorption_of_a_small_sphere_in_water_um2_per_um3": {"400 to 700 nm": 20, "700 to 1350 nm": 6.0}, "mean_interband_ε2_from_800_to_2500_nm": 34}, "structure": {"cell": {"a": 7.136}, "sites": [["Ce", "4a", 0, 0, 0], ["Ag", "8c", 0.25, 0.25, 0.25], ["In", "4b", 0.5, 0.5, 0.5]], "relaxed_in": "r²SCAN", "starting_structure": "a measured one from the Crystallography Open Database"}, "ground_state": {"method": "r²SCAN", "program": "dft", "energy_above_hull_meV_per_atom": 8, "magnetic_order": "antiferromagnetic", "kind_of_order_is_decided_in_this_method": false}, "notes_on_the_results": {"notes": ["The mean ε₁ first rises through zero at 2.18 eV, but with an ε₂ of 10 that is too damped to count as a plasmon. The lowest zero that is sharp, or has little loss, is the plasmon at 11.50 eV.", "The mean ε₂ of the transitions between bands is already over 1 at 0.3 eV, the lowest energy that is looked at, so no onset is given. A clear window, in which it stays under 1 just above the plasmon, is looked for only where the plasmon lies under 5 eV.", "The absorption of a small sphere of it in water has no strong, clear peak between 0.5 and 5 eV, but rises to 67 μm² per μm³ by 5 eV. The sphere's plasmon needs ε₁ near −3.5 and a small ε₂.", "The remaining notes are on the crystal's structure and ground state.", "The magnetic order is undecided, since the states that were compared may fill their orbitals differently."]}, "run_times": {"this_property": ["r²SCAN single point with independent-particle optics (8 atoms, 1,372 k-points, 76 empty bands, spin-polarised): 21 min on 16 vCPUs (AMD EPYC)."]}}